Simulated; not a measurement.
{"formula": "Sr3CrAs3", "space_group": "Cmce", "property": "magnetic ground state among collinear orders", "method": {"name": "r²SCAN+rVV10", "program": "dft", "known_error": "On insulators without a U in our tests, it told rightly whether a magnet has a net moment or is an antiferromagnet in 124 of 135, missed measured ordered moments by 0.4 μB on average, and gave an order to 9 of 22 that really have none. Its competing phases and elements may have used any of our builds. Put on one zero, their energies agreed within 0.13 meV per atom in nine of ten, but about one magnetic run in fifty ended in another state."}, "notes": ["The moments are spins alone, and a site's is that within a sphere whose radius is about 0.4 of its atom's shortest bond.", "A label such as As1 counts that element's sites, in the structure's order.", "r²SCAN puts the magnetic metals Cr, Fe and Co too low in energy beside many of their compounds, so one that has been made can seem unstable, most of all where that element is among its competing phases."], "caution": "Some of these results are doubtful; see the notes after them.", "structure": {"cell": {"a": 19.186, "b": 6.554, "c": 12.666}, "sites": [["Sr", "8f", 0, 0.1693, 0.1557], ["Sr", "16g", 0.1773, 0.1889, 0.869], ["Cr", "8d", 0.4192, 0, 0], ["As", "8f", 0, 0.2144, 0.4001], ["As", "16g", 0.158, 0.1976, 0.6187]], "relaxed_in": "r²SCAN+rVV10", "starting_structure": "a calculated one from the Alexandria database"}, "values": {"magnetic_order": "ferromagnetic", "kind_of_order_is_decided_in_this_method": true, "net_moment_μB_per_formula_unit": 3.0, "magnetisation_T": 0.18, "site_moments_μB": {"Cr": 2.93, "As1": -0.11, "As2": -0.08}, "list_of_orders": [{"order": "parallel spins", "energy_meV_per_magnetic_atom": 0}, {"order": "spins opposed in none of the Cr–Cr pairs at 3.10 Å, none at 6.55 Å, half at 7.13 Å and none at 7.27 Å", "energy_meV_per_magnetic_atom": 4.5}, {"order": "spins opposed in none of the Cr–Cr pairs at 3.10 Å, none at 6.55 Å, all at 7.13 Å and none at 7.27 Å", "energy_meV_per_magnetic_atom": 9.8}, {"order": "spins opposed in none of the Cr–Cr pairs at 3.10 Å, none at 6.55 Å, none at 7.13 Å and all at 7.27 Å", "energy_meV_per_magnetic_atom": 10.2}, {"order": "spins opposed in all of the Cr–Cr pairs at 3.10 Å, none at 6.55 Å, none at 7.13 Å and none at 7.27 Å", "energy_meV_per_magnetic_atom": 178}]}, "ground_state": {"method": "r²SCAN+rVV10", "program": "dft", "energy_above_hull_meV_per_atom": 28}, "notes_on_the_results": {"notes": ["By their coarse meshes of k-points, the list's energies can be several meV off.", "This is the lowest state found from 15 collinear starts. The list's distances and energies, per Cr, are from rougher runs with fewer k-points, on the structure relaxed from parallel spins. With the full k-points, and relaxed only where that promised a gain, the best other state of short period (spins opposed in none of the pairs at 3.10 Å, none at 6.55 Å, all at 7.13 Å and none at 7.27 Å) lies 10.2 meV per Cr higher. An order that turns over less often, as with two layers up and two down, or unevenly, as with one spin in four, lies closer to parallel spins, at +4.7 meV per Cr with the full k-points, but isn't counted as the best other state. The list leaves out further states, from +12.3 up.", "Calculated moments can open a gap as narrow as this crystal's in one that is really a metal, as r²SCAN's do in TaSe₂, though a real gap may also be wider."]}}